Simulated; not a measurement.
{"material": "amorphous Al₆₉Si₃₁ oxynitride with 32% N", "nominal_atomic_percent": {"Al": 28.43, "N": 18.81, "O": 39.98, "Si": 12.77}, "how_its_cells_were_made": "The learned potential PET-MAD-S 1.6 cooled 6 melts of about 102 atoms (starting temperature 3900 to 4200 K) at 85 to 93 K/ps, with its pressure corrected to DFT's, to 45% of their starting temperature, and then to 300 K in a few ps. VASP, in r²SCAN+rVV10 without spin, then relaxed each glass's atoms and volume at 0 K. Springs kept the hot anions from pairing. So fast a quench leaves more disorder than a real glass has, and the composition may really crystallise or unmix.", "cell": "Number 1 of 6. One cell's values scatter about the glass's.", "atoms_in_the_cell": {"Al": 29, "N": 19, "O": 41, "Si": 13}, "structure": {"method": "A learned potential's quench, last relaxed in r²SCAN+rVV10 by our DFT code.", "cubic_cell_side_angstrom": 10.319, "positions_angstrom": {"Al": [[7.43, 4.29, 1.36], [1.34, 8.45, 2.4], [4.43, 8.44, 1.95], [3.16, 0.84, 3.52], [9.07, 8.19, 4.13], [9.98, 5.01, 5.95], [8.47, 7.87, 8.71], [5.57, 6.72, 9.41], [7.05, 5.96, 6.94], [6.05, 9.74, 3.78], [4.31, 3.79, 0.04], [1.89, 10.14, 6.48], [6.65, 3.07, 6.84], [9.26, 3.06, 4.53], [9.4, 2.39, 1.8], [6.94, 8.86, 6.11], [3.72, 9.43, 9.49], [0.68, 4.23, 0.28], [2.09, 2.64, 5.79], [9.35, 9.39, 1.07], [5.42, 2.1, 2.17], [3.27, 5.89, 2.75], [3.16, 6.26, 10.24], [2.64, 5.64, 5.42], [6.48, 10.14, 0.73], [0.96, 8.75, 9.38], [1.3, 0.99, 1.03], [2.42, 3.37, 2.49], [8.43, 0.25, 8.59]], "N": [[1.09, 6.07, 6.66], [10.09, 7.07, 8.53], [3.85, 0.23, 8.01], [1.94, 5.08, 3.71], [5.97, 3.16, 0.7], [1.68, 0.01, 2.67], [1.66, 1.67, 7.41], [0.23, 3.93, 8.69], [0.24, 3.24, 5.96], [6.4, 7.17, 5.77], [3.36, 4.74, 1.35], [5.88, 7.76, 2.97], [7.66, 3.07, 5.39], [2.04, 0.17, 9.87], [2.66, 7.87, 9.11], [7.17, 0.84, 9.77], [4.43, 5.21, 9.08], [0.97, 2.8, 1.38], [8.08, 3.38, 2.8]], "O": [[2.87, 7.57, 2.17], [2.3, 2.42, 4.04], [9.75, 0.78, 1.03], [8.44, 7.06, 2.99], [2.9, 8.6, 6.32], [4.31, 9.77, 3.29], [8.61, 5.36, 6.85], [6.42, 0.57, 2.34], [7.07, 3.27, 8.49], [7.15, 6.69, 8.65], [7.1, 5.99, 1.01], [4.12, 6.22, 4.32], [0.53, 7.3, 3.51], [0.76, 9.11, 7.51], [3.27, 0.79, 5.5], [9.29, 1.52, 7.87], [3.7, 6.32, 6.84], [0.53, 8.43, 0.84], [4.81, 9.6, 0.58], [7.8, 9.17, 7.61], [7.65, 9.3, 4.54], [7.58, 8.66, 1.05], [4.68, 7.11, 0.56], [0.07, 5.32, 1.61], [5.76, 4.69, 6.8], [5.25, 2.08, 6.74], [6.44, 5.21, 3.85], [3.16, 4.07, 6.39], [8.52, 3.21, 0.32], [9.69, 4.97, 4.22], [3.66, 1.91, 2.07], [9.29, 9.29, 9.54], [9.65, 9.45, 2.98], [1.59, 5.59, 9.75], [9.85, 1.71, 3.53], [5.48, 2.83, 3.72], [9.52, 7.83, 5.78], [0.68, 10.29, 5.18], [3.35, 2.63, 9.44], [4.99, 8.08, 8.29], [5.62, 10.0, 5.71]], "Si": [[0.41, 5.66, 3.15], [3.52, 7.81, 7.58], [6.87, 3.6, 4.02], [0.32, 0.3, 3.67], [4.25, 4.86, 7.41], [7.22, 7.27, 2.0], [5.76, 6.6, 4.34], [4.58, 0.67, 6.54], [7.16, 2.51, 9.88], [0.26, 7.63, 6.94], [0.14, 2.6, 7.58], [0.63, 5.56, 8.39], [2.71, 1.33, 8.74]]}}, "density": {"method": "The volume that VASP's r²SCAN+rVV10 gave after the learned potential's quench.", "known_error": "It was 4% from the measured density (root mean square) in 45 oxide glasses and dense films.", "g_per_cm3": 3.13}, "thermal_conductivity": {"method": "Calculated by the harmonic theory of Allen and Feldman, in r²SCAN+rVV10 without spin, by our plane-wave PAW DFT code. That relaxed the cell's atoms again at its volume, to 0.003 eV/Å, and found its force constants by perturbation theory, at 500 eV and Γ. They were interpolated to 4×4×4 wavevectors, with the long-ranged forces of the Born charges. A mode's diffusivity sums its couplings to the others by the heat flux, and we gave that sum's delta function a Gaussian's standard deviation of 1.6 meV, which is four spacings of the lower half of the modes. The modes have Bose–Einstein statistics, and the structure is frozen at every temperature. Anharmonicity, the long free paths of sound waves, any electrons' heat and a film's interfaces are left out.", "known_error": "It usually reads low, and it failed its check on films. For about 55 bulk oxide glasses at room temperature, it gave a median 0.8 of the measured value, and 0.65 to 1.1 for eight in ten. About a quarter of those were measured as diffusivities, which we multiplied by our own heat capacities. For 19 oxide and nitride films the median was 0.8 too, but that range was 0.5 to 1.6, and it predicted the changes between one laboratory's films no better than assuming none. In–Zn and In–Ga–Zn oxides read 0.45 to 0.75, and no oxide of Hf or Zr could be checked. Other temperatures are nearly unchecked, and the cold values can be much lower still, as Si₃N₄'s was at 100 K.", "cautions": ["Some of these results are doubtful; see the notes after them."], "at_300_k_w_per_m_k": 1.44, "along_x_y_and_z_at_300_k_w_per_m_k": [1.27, 1.47, 1.57], "by_temperature_w_per_m_k": {"100 K": 0.547, "150 K": 0.872, "200 K": 1.12, "250 K": 1.3, "300 K": 1.44, "400 K": 1.62, "500 K": 1.72, "600 K": 1.78}, "notes_on_the_results": {"cautions": ["In this cell, halving or doubling the Gaussian changes the value at 100 K by 14%."]}}, "dielectric_response": {"method": "Perturbation theory in r²SCAN+rVV10 by our DFT code, on a shifted 2×2×2 mesh, with the ions' part from the harmonic modes at Γ. One soft mode can dominate that part in a cell.", "known_error": "These weren't themselves checked against measurements. In 356 oxide cells both constants were a median 2% above those of a method in VASP, whose static constant erred by about 25% against measured oxides. That one was 1.6 to 1.8 times too high for five of nine films with much La or Zr, and only 0.4 to 0.6 of the four highest measured constants, those of Nb₂O₅, SrTa₂O₆, LaLuO₃ and a bismuth borate.", "electronic_dielectric_constant": 3.23, "static_dielectric_constant": 8.92, "mean_born_charges_e": {"Al": 2.81, "N": -2.23, "O": -1.94, "Si": 3.13}}, "run_times": ["r²SCAN+rVV10 relaxation, perturbation theory with a field and Allen–Feldman sums in our DFT code (102 atoms): 375 s on 16 vCPUs (AMD EPYC)."]}